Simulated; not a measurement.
{"formula": "C10H18Al2N2O12", "space_group": "C2", "property": "relaxed structure and formation energy", "method": {"name": "r²SCAN+rVV10", "program": "dft", "known_error": "On molecular and organic crystals with hydrogen in our tests, none with a Hubbard U, it put 14 formation energies 0.1 eV per atom below their measured enthalpies, and made volumes 5% too small, on average. Its competing phases and elements may have used any of our builds. Put on one zero, their energies agreed within 0.13 meV per atom in nine of ten, but about one magnetic run in fifty ended in another state."}, "notes": ["The hull is built from a list of measured and predicted phases of these elements, in the same method. Most of those were relaxed by a learned potential and then loosely by DFT, which in a few left the potential's cell as it was.", "The formation energy leaves out zero-point energy, which matters with so much hydrogen.", "The cohesive energy is relative to free atoms, and not to free molecules.", "An organic compound can lie far above the hull and still keep, since its bonds change only over high barriers.", "The groups are judged by their atoms' distances, and leave out bonds to metals.", "A label such as H1 counts that element's sites, in the structure's order.", "The formation energy is relative to N₂ molecules, H₂ molecules, fcc Al, graphite and O₂ molecules.", "Our list of phases has no other structure of this formula, so none was compared.", "In a crystal of molecules, the gap in r²SCAN+rVV10 was typically 35 to 45% narrower than by G₀W₀ in our tests."], "values": {"formation_energy_eV_per_atom": -0.934, "energy_above_hull_meV_per_atom": 137, "cohesive_energy_eV_per_atom": 4.81, "band_gap_eV": 5.31, "gap_is_direct": false, "least_direct_gap_eV": 5.35, "density_g_per_cm3": 1.9, "volume_Å3_per_atom": 8.19, "magnetic_order": "none", "covalent_groups_of_non_metals_per_formula_unit": {"C10H12N2O8": 1, "H2O": 2, "OH": 2}, "dimensions_of_bonding": 0, "is_polar": true, "nearest_neighbours_Å": {"H–O": 0.97, "H–C": 1.09, "C–O": 1.24, "N–C": 1.48, "Al–O": 1.84}, "neighbours": {"N": "3 C (1 at 1.48 and 2 at 1.50 Å) and 1 Al at 2.12 Å", "H1, H4, H5, H6, H7 and H9": "1 C at 1.09 Å", "H2 and H8": "1 O at 0.99 to 1.00 Å, facing 1 O at 1.61 to 1.63 Å (O–H···O 166 to 167°)", "H3": "1 O at 0.97 Å, facing 1 O at 1.77 Å (O–H···O 163°)", "Al": "5 O at 1.84 to 1.89 Å and 1 N at 2.12 Å [AlO₅N octahedron, angles 79 to 96°]", "C1, C2 and C5": "2 H at 1.09 Å (106 to 107° apart), 1 N at 1.48 to 1.50 Å and 1 C at 1.52 Å (N–C–C 110 to 119°)", "C3 and C4": "2 O at 1.24 to 1.28 Å (123 to 124° apart) and 1 C at 1.52 Å", "O1 and O5": "1 C at 1.24 to 1.25 Å", "O2": "1 H at 0.97 Å and 2 Al at 1.84 and 1.85 Å (Al–O–Al 100°)", "O3": "2 H at 0.99 and 1.00 Å (107° apart) and 1 Al at 1.88 Å", "O4 and O6": "1 C at 1.27 to 1.28 Å and 1 Al at 1.86 to 1.89 Å (C–O–Al 119 to 120°)"}, "shortest_distances_of_other_pairs_Å": {"Al–Al": 2.83}, "lowest_mixture_of_other_formulas": [{"formula": "(NH4)4(CO3)(HCO3)2·H2O", "space_group": "Fmm2", "share_of_atoms": 0.42, "formation_energy_eV_per_atom": -0.915, "structure_is_from": "the Materials Project"}, {"formula": "Al(OH)3", "space_group": "P2_12_12_1", "share_of_atoms": 0.318, "formation_energy_eV_per_atom": -1.926, "structure_is_from": "the Materials Project"}, {"formula": "C", "share_of_atoms": 0.193}, {"formula": "H2O", "space_group": "R-3", "share_of_atoms": 0.068, "formation_energy_eV_per_atom": -1.067, "structure_is_from": "the Materials Project"}], "energy_above_that_mixture_meV_per_atom": 137}, "measured": ["Measured at 210 K: a = 11.109 Å, b = 9.483 Å, c = 7.612 Å and β = 112.03° (Fairley et al., Dalton transactions, 2013; COD 7023581). The relaxed volume is 3.1% smaller. In the measured cell, the relaxed fractional coordinates put every atom but H within 0.15 Å of its measured place, and every H within 0.20 Å. A measured place of H is often rough, above all where it was found with X-rays, which hardly see H and put it too near the atom that it is bonded to.", "Measured: volume 8.45 Å³/atom (210 K, diffraction)."], "structure": {"cell": {"a": 10.904, "b": 9.443, "c": 7.569, "beta": 112.39}, "sites": [["N", "4c", 0.1511, 0.0003, 0.2013], ["H", "4c", 0.0214, 0.0655, 0.335], ["H", "4c", 0.0581, 0.5165, 0.2024], ["H", "4c", 0.1083, 0.8214, 0.8227], ["H", "4c", 0.1102, 0.0724, 0.9232], ["H", "4c", 0.1066, 0.2044, 0.0832], ["H", "4c", 0.1537, 0.5712, 0.6213], ["H", "4c", 0.1842, 0.1279, 0.4498], ["H", "4c", 0.2092, 0.532, 0.2256], ["H", "4c", 0.1919, 0.5902, 0.8658], ["Al", "4c", 0.118, 0.7788, 0.1665], ["C", "4c", 0.0754, 0.0959, 0.0369], ["C", "4c", 0.1257, 0.0371, 0.3746], ["C", "4c", 0.1333, 0.3825, 0.7619], ["C", "4c", 0.149, 0.9092, 0.5044], ["C", "4c", 0.2046, 0.5199, 0.7596], ["O", "4c", 0.0153, 0.3858, 0.7423], ["O", "4c", 0.0631, 0.7886, 0.9038], ["O", "4c", 0.1221, 0.5801, 0.1748], ["O", "4c", 0.1465, 0.7889, 0.4287], ["O", "4c", 0.1649, 0.9259, 0.6756], ["O", "4c", 0.2012, 0.2688, 0.7848]], "relaxed_in": "r²SCAN+rVV10", "before_relaxation": {"source": "a measured one from the Crystallography Open Database", "space_group": "C2", "cell": {"a": 11.109, "b": 9.483, "c": 7.612, "beta": 112.03}, "sites": [["N", "4c", 0.1471, 0, 0.1988], ["H", "4c", 0.0319, 0.0652, 0.3371], ["H", "4c", 0.0535, 0.5286, 0.1938], ["H", "4c", 0.0927, 0.8276, 0.8163], ["H", "4c", 0.0996, 0.0741, 0.9317], ["H", "4c", 0.1032, 0.1924, 0.076], ["H", "4c", 0.169, 0.5612, 0.6365], ["H", "4c", 0.1768, 0.1146, 0.4373], ["H", "4c", 0.1978, 0.5271, 0.216], ["H", "4c", 0.2015, 0.5873, 0.8527], ["Al", "4c", 0.1168, 0.7804, 0.1648], ["C", "4c", 0.074, 0.097, 0.037], ["C", "4c", 0.1217, 0.0365, 0.3722], ["C", "4c", 0.1416, 0.3849, 0.7725], ["C", "4c", 0.1494, 0.9092, 0.5031], ["C", "4c", 0.2106, 0.5206, 0.7618], ["O", "4c", 0.0278, 0.3905, 0.7552], ["O", "4c", 0.0605, 0.7885, 0.9033], ["O", "4c", 0.1209, 0.582, 0.1767], ["O", "4c", 0.1486, 0.789, 0.4257], ["O", "4c", 0.1681, 0.9248, 0.6727], ["O", "4c", 0.2081, 0.2723, 0.7963]]}}, "notes_on_the_results": {"notes": ["DFT reaches this structure both by itself and after a learned potential has taken the relaxation's first steps. No distortion of lower symmetry was looked for, except any that an order of spins or orbitals brings, so the crystal may be unstable against one.", "Through its 1 N and 5 O, Al shares an edge with 1 Al. That count leaves out C.", "The strongest bonds, judged by their lengths, form separate Al₂C₁₀O₁₂N₂H₁₈ groups, and the shortest contact between those is H–O at 1.61 Å. Between atoms other than H it is O–O at 2.59 Å.", "The Al(OH)₃ in the mixture lies 12 meV per atom below a measured form, which is in space group P2_1/c (COD 1200016).", "No moments survive from a start with parallel spins.", "The band gap is indirect, from the zone-boundary point k = (0, 0, 0.5) to a point near k = (0.53, 0, 0.3). The least direct gap lies at a point near k = (0.32, 0, 0.37). Here k is in the reciprocal axes of the conventional cell."]}, "run_times": {"relaxation_and_ground_state": ["The learned potential PET-MAD, first guess at the structure, which DFT may not use (44 atoms): 21 s on 4 vCPUs (Intel Xeon).", "r²SCAN+rVV10 single point, 2 runs (44 atoms, spin-polarised): 11 s (24 k-points) and 17 s (36 k-points) on 16 vCPUs (AMD EPYC).", "r²SCAN+rVV10 relaxation, 4 runs (44 atoms): from 12 s (18 k-points, 3 steps) to 22 s (24 k-points, 11 steps) on 16 vCPUs (AMD EPYC), summing to 63 s.", "r²SCAN+rVV10 single point with band energies, 3 runs (44 atoms, 36 k-points): from 11 s (bands at 15 k-points) to 22 s (bands at 64 k-points) on 16 vCPUs (AMD EPYC), summing to 46 s.", "Together these used 38 vCPU-minutes."]}}